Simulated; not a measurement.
{"formula": "Fe2NiB2", "space_group": "P4/mbm", "property": "magnetic ground state among collinear orders", "method": {"name": "r²SCAN", "program": "dft", "known_error": "On metals of V to Ni other than oxides and halides in our tests, it told rightly whether a magnet has a net moment or is an antiferromagnet in 82 of 96, made strong magnets' net moments 14% too large on average, and gave moments to 13 of 22 that have no magnetic order. Its competing phases and elements may have used any of our builds. Put on one zero, their energies agreed within 0.13 meV per atom in nine of ten, but about one magnetic run in fifty ended in another state."}, "notes": ["The moments are spins alone, and a site's is that within a sphere whose radius is about 0.4 of its atom's shortest bond.", "Moments that are too large can reverse the polarisation's sign, as they do in iron.", "r²SCAN puts the magnetic metals Cr, Fe and Co too low in energy beside many of their compounds, so one that has been made can seem unstable, most of all where that element is among its competing phases.", "In our tests r²SCAN made most magnetic metals' net moments too large, a few by over half. A weak moment can be several times too large, and even a large one may not be real."], "caution": "Some of these results are doubtful; see the notes after them.", "values": {"magnetic_order": "ferromagnetic", "kind_of_order_is_decided_in_this_method": true, "net_moment_μB_per_formula_unit": 4.94, "magnetisation_T": 1.34, "site_moments_μB": {"Fe": 2.3, "Ni": 0.55, "B": -0.05}, "spin_polarisation_at_fermi_level_percent": -25, "list_of_orders": [{"order": "parallel spins", "energy_meV_per_magnetic_atom": 0}, {"order": "spins opposed in none of the Fe–Fe pairs at 2.64 Å, none at 2.81 Å, half at 2.97 Å and 1/4 at 3.98 Å", "energy_meV_per_magnetic_atom": 14.4}, {"order": "spins opposed in none of the Fe–Fe pairs at 2.64 Å, none at 2.81 Å, all at 2.97 Å and half at 3.98 Å", "energy_meV_per_magnetic_atom": 58}, {"order": "spins opposed in none of the Fe–Fe pairs at 2.64 Å, half at 2.81 Å, none at 2.97 Å and half at 3.98 Å", "energy_meV_per_magnetic_atom": 60}, {"order": "spins opposed in all of the Fe–Fe pairs at 2.64 Å, half at 2.81 Å, none at 2.97 Å and half at 3.98 Å", "energy_meV_per_magnetic_atom": 63}]}, "structure": {"cell": {"a": 5.38, "c": 2.972}, "sites": [["Fe", "4g", 0.1738, 0.6738, 0], ["Ni", "2b", 0, 0, 0.5], ["B", "4h", 0.3824, 0.8824, 0.5]], "relaxed_in": "r²SCAN", "starting_structure": "a calculated one from the Alexandria database"}, "ground_state": {"method": "r²SCAN", "program": "dft", "energy_above_hull_meV_per_atom": 40}, "notes_on_the_results": {"notes": ["By their coarse meshes of k-points, the list's energies can be several meV off.", "The polarisation is averaged over about 0.1 eV, and is negative since it favours the minority spin.", "This is the lowest state found from 18 collinear starts. The list's distances and energies, per Fe or Ni atom, are from rougher runs with fewer k-points, on the structure relaxed from parallel spins. With the two compared states relaxed and with the full k-points, the best other state lies 12.2 meV per Fe or Ni atom higher. The best other state turns over less often than the simplest orders do, as with two layers up and two down, or unevenly, as with one spin in four. Against parallel spins, the lowest of the simplest lies at +54 meV per Fe or Ni atom with the full k-points. The list leaves out further states, from +79 up."]}}